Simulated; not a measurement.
{"formula": "Sr2PdIrO6", "space_group": "C2/m", "property": "electric field gradients and quadrupole couplings", "method": {"name": "r²SCAN", "program": "dft", "known_error": "These runs use the DFT code's usual PAW data, as the ground state did."}, "notes": ["The gradients are for atoms at rest. Vzz is the tensor's principal value of largest size. A coupling is the size of eQVzz/h, for the isotope's tabulated quadrupole moment Q (Stone, IAEA, INDC(NDS)-0833, 2021). A site's number counts its element's sites in the structure's order.", "Spin–orbit coupling is left out, which can move the gradients at and beside Ir. In our tests it moved some heavy elements' by next to nothing, and Bi's in Bi₂Se₃ by over half.", "The gradients are those of the magnetic state, whose order, uneven filling of the orbitals or slight distortion can give a site a gradient or an asymmetry that the structure's symmetry forbids. Where it makes a site's atoms differ, the largest is given. An NQR line leaves out the hyperfine field of that order, which would split it.", "The gradient at Ir depends on how its open d shell is filled, which spin–orbit coupling, left out here, can change. In our tests on four salts of Fe with nearly degenerate d orbitals, the splittings were mostly 1.6 to 3 times too large.", "The remaining notes are on the crystal's structure and ground state.", "With spin–orbit coupling a gap in r²SCAN is usually too narrow, so it needn't be nearer the real one than the gap without.", "The magnetic orders were compared without spin–orbit coupling, which is strong on Ir, and can change which is lowest.", "r²SCAN can choose the wrong magnetic order, or give one to a crystal that really has none."], "caution": "The crystal's structure or ground state is in some doubt; see the notes after the results.", "values": {"sites": {"Sr": {"Vzz_1e21_V_per_m2": -7.84, "asymmetry": 0.55, "isotope": "87Sr", "quadrupole_coupling_size_MHz": 57.8, "highest_NQR_line_MHz": 9.4}, "Pd": {"Vzz_1e21_V_per_m2": null}, "Ir": {"Vzz_1e21_V_per_m2": -19.7, "asymmetry": 0.18, "Vzz_axis": "towards a neighbouring O", "isotope": "191Ir", "quadrupole_coupling_size_MHz": 389, "highest_NQR_line_MHz": 196}, "O1": {"Vzz_1e21_V_per_m2": 4.51, "asymmetry": 0.14, "isotope": "17O", "quadrupole_coupling_size_MHz": 2.79, "highest_NQR_line_MHz": 0.835}, "O2": {"Vzz_1e21_V_per_m2": 10.8, "asymmetry": 0.49, "isotope": "17O", "quadrupole_coupling_size_MHz": 6.7, "highest_NQR_line_MHz": 1.92}}}, "structure": {"cell": {"a": 10.557, "b": 5.388, "c": 5.042, "beta": 109.39}, "sites": [["Sr", "4i", 0.2284, 0, 0.7118], ["Pd", "2a", 0, 0, 0], ["Ir", "2d", 0, 0.5, 0.5], ["O", "4i", 0.326, 0, 0.2273], ["O", "8j", 0.0723, 0.2485, 0.3083]], "relaxed_in": "r²SCAN", "starting_structure": "a calculated one from the Alexandria database"}, "ground_state": {"method": "r²SCAN", "program": "dft", "energy_above_hull_meV_per_atom": 29, "magnetic_order": "antiferromagnetic"}, "notes_on_the_results": {"notes": ["In 10²¹ V/m², Vzz comes out as −7.87 (asymmetry 0.02) at Pd. That isn't given as a value, since it's what is left of large parts that cancel, on which our codes have disagreed.", "By Löwdin's projections in the DFT code, Ir's d orbitals hold 6.59 electrons, and dxy + dx²−y² − (dxz + dyz)/2 − dz² is +0.08, with z along the axis of Vzz. These counts move charge from anions to cations, so they compare only between sites with like neighbours, and to about 0.03 electron. A positive imbalance makes Vzz more positive, but uneven p orbitals, which aren't counted, often outweigh it.", "The gradient at Ir is less sure than the known error says.", "The remaining notes are on the crystal's structure and ground state.", "Without a U, the gap in r²SCAN of a compound with moments on an open d shell can be several times too narrow."]}, "run_times": {"this_property": ["r²SCAN single point with electric field gradients (20 atoms, 375 k-points, spin-polarised): 52 s on 16 vCPUs (Intel Xeon).", "r²SCAN single point (20 atoms, 375 k-points, spin-polarised): 83 s on 16 vCPUs (AMD EPYC).", "Together these used 36 vCPU-minutes."]}}